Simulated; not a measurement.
{"formula": "Lu5In3", "space_group": "P6_3/mcm", "property": "a structure, formation energy and energy above competing phases from up to four learned potentials", "method": {"name": "a look by learned potentials, starting from the crystal as relaxed in r²SCAN", "program": "UPET 0.3.1; MACE 0.3.16; ASE 3.30", "run_in": "the learned potential PET-MAD", "as_run": ["Learned potentials relaxed the crystal again, with its symmetry kept, so the structure and all values here come from their relaxations and not from DFT's. They give no moments and no gap. This is PET-MAD's structure."], "in_general": "Up to four learned potentials, and not DFT, relax the crystal, its elements and its likeliest competing phases: PET-MAD 1.6 and PET-OMATPES, which learned r²SCAN, and PET-OMat and MACE-MPA-0, which learned PBE. The first that suits it gives the values. None has dispersion or tells magnetic orders apart. For nine in ten dense, nonmagnetic crystals, volume was within 1% of r²SCAN's, and energy above competing phases within 25 meV per atom. ASE relaxes each structure, and our own scripts compare their energies. A gas is taken as a solid, with a fixed correction to r²SCAN's gas in the potentials that learned that functional."}, "notes": ["potential | learned from | space group | volume (Å³ per atom) | formation energy (eV per atom) | height above the lowest mixture (meV per atom) | height above the formula's lowest other listed structure (meV per atom)", "Fixed settings of the potentials' relaxations of a crystal and its competing phases, unless a run says otherwise: BFGS moves the atoms and the cell together, in steps of up to 0.15 Å, until the forces are under 0.003 eV/Å or ten energies in a row lie within 0.04 meV per atom. It stops after 300 steps, or fewer in a cell of over 20 atoms, and has then settled only if its energy moved by under 2 meV per atom in the last fifth of those steps."], "values": {"volume_in_a_learned_potential_at_its_own_relaxed_structure_in_Å³_per_atom": 26.39, "formation_energy_in_a_learned_potential_at_its_own_relaxed_structures_in_eV_per_atom": -0.457, "energy_above_competing_phases_in_a_learned_potential_at_its_own_relaxed_structures_in_meV_per_atom": 16}, "structure": {"cell": {"a": 8.821, "c": 6.372}, "sites": [["Lu", "4d", "1/3", "2/3", 0], ["Lu", "6g", 0.2369, 0, 0.25], ["In", "6g", 0.599, 0, 0.25]], "relaxed_in": "r²SCAN", "starting_structure": "a calculated one from the Materials Project"}, "notes_on_the_results": {"notes": ["Learned potentials relaxed the crystal again, with its symmetry kept, so the structure and all values here come from their relaxations and not from DFT's. They give no moments and no gap. This is PET-MAD's structure.", "Relaxed Lu₅In₃: space group P6_3/mcm, 16 atoms in the primitive cell, 26.39 Å³ per atom, 9.59 g/cm³", "{\"group\": \"P6_3/mcm\", \"cell\": {\"a\": 8.851, \"c\": 6.223}, \"sites\": [[\"Lu\", \"4d\", \"1/3\", \"2/3\", 0], [\"Lu\", \"6g\", 0.238, 0, 0.25], [\"In\", \"6g\", 0.6041, 0, 0.25]]}", "Neighbours: Lu1 has 8 Lu (2 at 3.11 and 6 at 3.79 Å) and 6 In at 3.13 Å. Lu2 has 5 In (2 at 3.06, 1 at 3.24 and 2 at 3.41 Å) and 10 Lu (2 at 3.65, 4 at 3.76 and 4 at 3.79 Å). In has 9 Lu at 3.06 to 3.41 Å and 2 In at 3.62 Å.", "PET-MAD | r²SCAN | P6_3/mcm | 26.39 | −0.457 | −14 | 16", "PET-OMATPES | r²SCAN | P6_3/mcm | 26.87 | −0.472 | 10 | 6", "PET-OMat | PBE | P6_3/mcm | 27.19 | −0.345 | 17 | 9", "MACE-MPA-0 | PBE | P6_3/mcm | 27.18 | −0.350 | 3 | 4", "Each potential's energies are on its own scale. It relaxed the elements too, and the listed phases that were likeliest to compete: 4 compounds of other formulas and 2 other structures of this formula. In PET-MAD the energy above these competing phases is 16 meV per atom, which is the height above the lowest other listed structure.", "In PET-MAD, the lowest mixture is 62% Lu₃In₂ (structure by analogy, space group P4_2/mnm) and 38% Lu₂In (from the Materials Project, space group P6_3/mmc), by atoms. In PET-OMATPES, PET-OMat and MACE-MPA-0, it is 62% Lu₃In₂ (structure by analogy, space group I4/mcm) and 38% Lu₂In (from the Materials Project, space group P6_3/mmc), by atoms. In PET-MAD, the formula's lowest other listed structure is Lu₅In₃ (structure by analogy, space group I4/mcm). In PET-OMATPES, PET-OMat and MACE-MPA-0, it is Lu₅In₃ (structure by analogy, space group C2/m).", "Relaxing the crystal took 11 steps in PET-MAD, 10 steps in PET-OMATPES (from PET-MAD's result), 7 steps in PET-OMat and 11 steps in MACE-MPA-0."]}, "run_times": {"this_calculation": ["The learned potentials MACE-MPA-0, PET-MAD, PET-OMat and PET-OMATPES, relaxation in each, 11 runs: from 20 s to 33 s (both of those: 16 atoms) on 4 vCPUs (AMD EPYC), summing to 5.3 min."]}}